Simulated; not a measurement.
{"material": "amorphous As₁₇Se₅₅Te₂₈", "family": "infrared chalcogenide glasses", "design": {"base": "Se", "second": "Te", "second_percent": 28, "third": "As", "third_percent": 17, "fourth": null, "fourth_percent": 0}, "nominal_atomic_percent": {"As": 17.0, "Se": 55.0, "Te": 28.0}, "method": "One cell of this glass, which learned potentials quenched from the melt and DFT then relaxed. One cell's values scatter about the glass's. The melts were cooled under a load, which was chosen to bring six trial glasses near their measured densities. So fast a quench leaves more disorder than a real glass has, and the composition may really crystallise or unmix. VASP then calculated the cells in r²SCAN+rVV10 at one k-point, without spin. A cell counts as relaxed if no force is over 0.15 eV/Å. A learned potential proposes how the ions follow a strain or a field, and directions in which it slides are pinned. That can leave one cell's modulus a fifth too high. The moduli are Voigt's averages, an upper bound. Neighbours are counted within 0.4 Å of the sum of their covalent radii but not across four-membered rings, and their means are over the atoms. The mean bond length averages each kind of bond's median. The formation energy is from the elements' crystals and molecules, whose runs had their own cutoff and k-meshes, with no correction. The electrons' responses are plain r²SCAN's. The spectrum is of independent electrons on a finer mesh, with the empty bands raised by HSE06's shift. Tauc's line is fitted where α is 100,000 to 400,000 per cm. The index is at 1550 nm, from that spectrum alone. The index leaves out the defects' absorption, below the Tauc gap or under 0.25 eV in r²SCAN. A nearly gapless cell's index can be a fifth from the others'.", "check_against_measurements": {"summary": "Against measurements on chalcogenide films and glasses, this method's mean error, and its root-mean-square error in a change, were: density 3% low and 4% (32 cases, and 1 with no value); Young's modulus 14% low and 20% (32 cases); index 7% high and 11% (18 cases); dielectric constant κ 4% high and 24% (8 cases, and 2 with no value); Tauc gap 22% low and 29% (27 cases). Over amorphous materials of all sorts, they were 1% high and 2% for 50 bond lengths, and 1% high and 13% for 53 coordination numbers. Between like materials the Tauc gap did no better than predicting no change. There were too few cases to judge dielectric constant κ. No formation energy or thermal conductivity was compared.", "properties": {"density": {"bar": "met", "least_change_taken_as_resolved": "10%"}, "Young's modulus": {"bar": "missed, with an error in a change of 20%, against a bar of 13% and 44% for predicting no change", "least_change_taken_as_resolved": "22%"}, "refractive index": {"bar": "missed, with an error in a change of 11%, against a bar of 3.5% and 22% for predicting no change", "least_change_taken_as_resolved": "13%"}, "mean bond length": {"bar": "missed, with an error in a change of 2.7% among films, against a bar of 2% and 22% for predicting no change", "least_change_taken_as_resolved": "4%"}, "mean coordination number": {"bar": "missed, with an error in a change of 13% (15% among films), against a bar of 10% and 69% for predicting no change", "least_change_taken_as_resolved": "17%"}}, "failed": {"Tauc gap, between like materials": "an error in a change of 29%, against a bar of 9% and 24% for predicting no change"}}, "atoms_in_the_cell": {"As": 18, "Se": 57, "Te": 29}, "density_g_per_cm3": 4.887, "mean_coordination": 2.308, "mean_bond_length_angstrom": 2.542, "formation_energy_ev_per_atom": 0.049, "failures": ["It gave no elastic constants. The learned potential, which proposes the ions' moves, kept sliding into other minima."], "structure_from_the_learned_potential": {"cubic_cell_side_angstrom": 14.82, "positions_angstrom": {"As": [[3.618, 0.773, 4.749], [4.27, 9.726, 6.379], [0.032, 0.085, 14.798], [7.88, 9.409, 14.146], [0.228, 7.033, 2.42], [1.245, 11.933, 1.187], [14.143, 4.575, 10.143], [9.452, 1.584, 2.8], [11.588, 5.112, 2.157], [10.765, 7.653, 9.539], [5.502, 8.503, 1.651], [1.052, 8.43, 6.292], [8.745, 3.287, 7.365], [6.313, 11.532, 11.202], [7.583, 6.827, 8.627], [11.678, 10.413, 5.336], [13.948, 12.893, 7.151], [13.726, 13.259, 11.436]], "Se": [[12.294, 4.938, 11.69], [5.824, 4.189, 9.064], [6.495, 7.718, 10.642], [9.318, 5.736, 9.942], [10.818, 10.32, 14.669], [2.561, 9.361, 4.684], [7.507, 14.041, 5.142], [1.239, 4.772, 11.543], [13.856, 10.71, 8.173], [7.494, 2.541, 9.312], [13.664, 5.481, 1.066], [1.702, 13.352, 14.104], [4.378, 10.763, 1.915], [6.164, 12.457, 14.806], [7.288, 2.544, 5.603], [4.985, 7.421, 6.462], [2.831, 0.23, 2.502], [3.374, 3.056, 5.217], [8.029, 14.282, 7.467], [4.792, 2.399, 12.098], [12.087, 14.271, 9.957], [9.269, 8.524, 7.887], [2.605, 10.116, 0.496], [6.425, 4.783, 5.452], [13.988, 10.929, 0.466], [14.305, 6.757, 9.029], [1.696, 14.752, 5.888], [12.311, 6.893, 7.794], [5.624, 8.516, 14.079], [7.551, 0.314, 2.122], [12.829, 11.007, 11.525], [8.542, 2.985, 12.759], [13.878, 10.153, 4.524], [10.845, 7.261, 2.838], [10.313, 1.475, 7.338], [10.898, 1.745, 0.843], [14.549, 8.851, 14.352], [7.885, 9.485, 1.773], [6.429, 11.249, 8.798], [2.669, 11.799, 10.61], [10.937, 0.113, 4.018], [9.144, 10.101, 11.176], [10.515, 11.143, 3.318], [14.135, 6.627, 4.547], [2.266, 5.741, 2.754], [1.242, 9.96, 8.29], [6.13, 10.359, 5.009], [7.452, 13.848, 11.224], [5.493, 4.587, 3.299], [11.67, 12.559, 6.484], [11.894, 3.96, 4.322], [0.875, 1.889, 13.443], [4.387, 13.008, 11.588], [3.673, 2.105, 1.308], [12.875, 14.264, 13.494], [8.824, 7.217, 13.752], [3.291, 6.892, 0.723]], "Te": [[5.309, 12.864, 5.046], [8.899, 6.29, 4.285], [6.451, 2.139, 14.054], [14.307, 1.741, 7.087], [13.981, 2.621, 3.884], [7.806, 12.37, 1.943], [7.256, 5.868, 1.871], [1.547, 3.337, 0.631], [2.604, 12.987, 8.122], [2.396, 7.196, 11.526], [2.746, 6.557, 7.357], [9.886, 3.914, 14.819], [8.178, 13.686, 13.633], [2.841, 2.278, 9.43], [1.025, 4.52, 5.062], [0.412, 1.085, 9.705], [0.242, 8.918, 11.781], [12.152, 3.293, 7.771], [10.411, 1.002, 11.363], [4.963, 4.956, 0.085], [11.735, 13.142, 2.377], [10.463, 11.76, 12.375], [5.378, 4.901, 11.572], [0.304, 12.484, 4.817], [4.442, 9.38, 10.317], [11.296, 8.043, 13.79], [12.524, 2.463, 12.437], [4.449, 0.111, 8.518], [8.822, 12.004, 8.22]]}}, "structure_relaxed_by_dft": {"cubic_cell_side_angstrom": 14.805, "positions_angstrom": {"As": [[3.655, 0.901, 4.951], [4.4, 9.747, 6.166], [14.692, 14.709, 0.101], [8.076, 9.251, 14.201], [0.371, 6.999, 2.323], [1.31, 11.572, 1.206], [13.998, 4.804, 9.956], [9.304, 1.634, 2.81], [11.658, 5.121, 2.094], [10.598, 7.606, 9.288], [5.695, 8.331, 1.647], [1.231, 8.415, 6.253], [8.587, 3.116, 7.42], [6.802, 11.58, 11.112], [7.396, 6.718, 8.52], [11.824, 10.438, 5.148], [14.003, 12.819, 7.272], [13.619, 13.099, 11.409]], "Se": [[12.077, 5.129, 11.478], [5.608, 3.987, 9.056], [6.448, 7.623, 10.6], [9.21, 5.672, 9.791], [10.878, 10.188, 14.56], [2.618, 9.342, 4.545], [7.463, 14.188, 5.368], [0.963, 4.922, 11.533], [14.068, 10.567, 8.193], [7.321, 2.361, 9.329], [13.749, 5.452, 0.979], [1.717, 13.288, 14.358], [4.487, 10.744, 1.806], [6.073, 12.239, 0.073], [7.147, 2.458, 5.584], [5.163, 7.444, 6.12], [2.466, 0.31, 2.9], [3.485, 3.165, 5.387], [7.934, 14.109, 7.696], [4.599, 2.374, 12.187], [12.063, 14.349, 9.987], [9.01, 8.42, 7.675], [2.9, 10.112, 0.192], [6.672, 4.815, 5.342], [14.107, 10.545, 0.255], [14.069, 7.049, 8.997], [1.884, 0.077, 6.387], [12.19, 6.935, 7.581], [5.788, 8.34, 14.074], [7.318, 0.33, 2.329], [12.572, 10.893, 11.247], [8.423, 3.032, 12.74], [14.063, 10.342, 4.379], [10.862, 7.273, 2.619], [10.198, 1.35, 7.524], [10.665, 1.548, 0.811], [14.749, 8.606, 13.956], [7.981, 9.405, 1.825], [6.5, 11.126, 8.773], [2.748, 11.989, 10.923], [10.755, 0.218, 4.163], [8.828, 10.117, 11.252], [10.629, 11.29, 3.177], [14.228, 6.727, 4.486], [2.332, 5.628, 2.757], [1.536, 9.989, 8.232], [6.171, 10.525, 4.775], [7.926, 13.802, 11.062], [5.637, 4.464, 3.099], [11.76, 12.489, 6.442], [11.918, 4.023, 4.347], [0.756, 1.679, 13.56], [4.23, 13.745, 11.438], [3.532, 1.896, 1.485], [12.798, 13.909, 13.547], [8.99, 7.065, 13.647], [3.359, 6.749, 0.672]], "Te": [[5.278, 12.985, 4.944], [8.975, 6.172, 4.179], [6.45, 1.98, 13.989], [14.117, 1.821, 7.239], [13.966, 2.62, 3.99], [7.801, 12.538, 1.909], [7.327, 5.832, 1.77], [1.475, 3.192, 0.72], [2.556, 12.99, 8.261], [2.65, 7.328, 11.299], [3.016, 6.554, 7.176], [9.768, 3.862, 0.097], [8.167, 13.579, 13.661], [2.322, 2.723, 9.986], [1.004, 4.614, 5.094], [14.773, 1.296, 9.979], [0.601, 9.16, 11.5], [11.902, 3.346, 7.697], [10.463, 1.105, 11.426], [4.913, 4.697, 0.168], [11.835, 13.406, 2.527], [10.389, 11.79, 12.388], [5.332, 4.851, 11.468], [0.458, 12.609, 4.989], [4.475, 9.463, 10.512], [11.462, 7.965, 13.553], [12.321, 2.829, 12.553], [4.011, 0.369, 9.253], [8.848, 11.734, 7.915]]}}, "run_times": ["melt and quench on a learned NEP in LAMMPS, and an anneal on PET-MAD-S 1.6, 6 runs (96 to 104 atoms): 1,053 to 1,174 s each on 4 vCPUs (AMD EPYC).", "r²SCAN+rVV10 relaxation in VASP, 6 runs (96 to 104 atoms): 829 to 5,425 s each on 16 vCPUs (AMD EPYC).", "r²SCAN response to a field in VASP, 4 runs (96 to 104 atoms): 1,863 to 4,237 s each on 16 vCPUs (AMD EPYC).", "r²SCAN+rVV10 force constants in VASP, 4 runs (96 to 104 atoms): 505 to 1,330 s each on 16 vCPUs (AMD EPYC, Intel Xeon).", "r²SCAN+rVV10 elastic constants in VASP, 5 runs (96 to 104 atoms): 840 to 2,046 s each on 16 vCPUs (AMD EPYC, Intel Xeon).", "HSE06 levels in VASP, 4 runs (96 to 104 atoms): 146 to 320 s each on 16 vCPUs (AMD EPYC, Intel Xeon).", "r²SCAN optical spectrum in VASP, 4 runs (96 to 104 atoms): 582 to 912 s each on 16 vCPUs (AMD EPYC).", "r²SCAN+rVV10 elastic constants in VASP, with no result: 443 s on 16 vCPUs (AMD EPYC)."]}